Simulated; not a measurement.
{"formula": "Rb2NiCl6", "space_group": "Fm-3m", "property": "spin–orbit splittings at the band edges", "method": {"name": "r²SCAN with spin–orbit coupling", "program": "dft", "known_error": "In our tests on 11 semiconductors with no atom heavier than tellurium, r²SCAN's split-off energies were typically 5% under the measured ones (in Carrier and Wei, arXiv:cond-mat/0403409), while its gaps are usually too narrow, and its spin splittings have had only one test against measurement (Sakano et al., arXiv:1205.3005)."}, "notes": ["The bands, and so the gap, were made self-consistent with spin–orbit coupling, with no atom moved.", "The crystal has an inversion, which with time reversal keeps every level twofold, so no band's spins are split.", "The remaining notes are on the crystal's structure and ground state.", "In a compound of low-spin Fe, Co or Ni without moments, the gap in r²SCAN+U+rVV10 can be too wide as well as too narrow."], "structure": {"cell": {"a": 9.663}, "sites": [["Rb", "8c", 0.25, 0.25, 0.25], ["Ni", "4a", 0, 0, 0], ["Cl", "24e", 0.2311, 0, 0]], "relaxed_in": "r²SCAN+U+rVV10 (U = 2.4 eV on Ni)", "starting_structure": "a calculated one from the Alexandria database"}, "values": {"r²SCAN_gap_without_the_coupling_eV": 0.7, "r²SCAN_gap_with_the_coupling_eV": 0.68, "valence_top_at": "Γ", "conduction_bottom_at": "X", "valence_split_off_energy_eV": 0.069, "valence_spin_splitting_meV": 0, "valence_spin_splitting_coefficient_α_eV_Å": 0, "conduction_spin_splitting_meV": 0, "conduction_spin_splitting_coefficient_α_eV_Å": 0}, "ground_state": {"method": "r²SCAN+U+rVV10", "program": "dft", "energy_above_hull_meV_per_atom": 75, "magnetic_order": "none"}, "notes_on_the_results": {"notes": ["Without the coupling, the valence edge at Γ is a threefold level. With it, the edge there is fourfold, counting spins, and a twofold level lies 69 meV lower, which is the split-off energy.", "Without the coupling, the conduction edge isn't a threefold level that lies clear of the other bands, so it gets no split-off energy."]}, "run_times": {"this_property": ["r²SCAN single point, 2 runs (9 atoms): 7 s (4×4×4 k-mesh) and 7 s (6×6×6 k-mesh) on 4 vCPUs (Intel Xeon).", "r²SCAN single point with band energies, 2 runs (9 atoms, 5×5×5 k-mesh): 7 s (bands at 5 k-points) and 9 s (bands at 29 k-points) on 4 vCPUs (Intel Xeon).", "r²SCAN+SOC single point with band energies (9 atoms, 4×4×4 k-mesh, with a search for the band edges over many further k-points): 6 s on 16 vCPUs (Intel Xeon).", "Together these used 3.6 vCPU-minutes."]}}